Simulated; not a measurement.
{"formula": "Ba2BiAs", "space_group": "Cmcm", "property": "optical response and colour of a metal", "method": {"name": "r²SCAN+rVV10", "program": "dft", "known_error": "In our tests on 21 metals, its reflectance near 633 nm missed the measured one by 4 percentage points in the median, but by 19 to 28 in copper, TiN and AuAl₂, and in an earlier test by 38 in VN."}, "notes": ["The spectrum is that of independent particles, without local fields or spin–orbit coupling. The free electrons' damping isn't calculated, but taken as 0.1 eV. The transitions between bands are smeared by 0.1 eV, and their lifetimes, which would smooth peaks and dips, are left out.", "A reflectance is a flat surface's at normal incidence, and the colour is that of its mirror reflection in daylight. They and ε are means over polarisations. The film is free-standing and has that mean ε, and the sunlight is AM1.5G. The sphere is far smaller than the wavelength, and a value for a range is a mean over photon energy."], "caution": "Some of these results are doubtful; see the notes after them.", "values": {"unscreened_plasma_energy_of_free_electrons_eV": null, "polarisation_of_plasmon_and_onset": "none, as they are those of the mean ε", "lowest_plasmon_eV": null, "interband_onset_eV": null, "reflectance_percent": {"450 nm": 40, "550 nm": 35, "633 nm": 34, "650 nm": 33}, "permittivity_at_633_nm": {"ε1": 12, "ε2": 5.6}, "interband_ε2": {"0.5 eV": 4.2, "0.75 eV": 5.8, "1 eV": 4.9, "1.25 eV": 4.3, "1.5 eV": 5.0, "2 eV": 5.8, "3 eV": 13, "5 eV": 6.4}, "colour_CIELAB": {"L*": 66, "a*": 0, "b*": -5, "C*": 5}, "sunlight_absorbed_by_an_opaque_piece_percent": 66, "daylight_through_a_10_nm_film_percent": 43, "width_of_hyperbolic_range_eV": 0.0, "absorption_of_a_small_sphere_in_water_um2_per_um3": {"400 to 700 nm": 8.3, "700 to 1350 nm": 3.2}, "mean_interband_ε2_from_800_to_2500_nm": 4.9}, "structure": {"cell": {"a": 4.752, "b": 14.203, "c": 8.828}, "sites": [["Ba", "8f", 0, 0.1276, 0.0067], ["Bi", "4c", 0, 0.5001, 0.25], ["As", "4c", 0, 0.6978, 0.25]], "relaxed_in": "r²SCAN+rVV10", "starting_structure": "a calculated one from the Alexandria database"}, "ground_state": {"method": "r²SCAN+rVV10", "program": "dft", "energy_above_hull_meV_per_atom": 76, "magnetic_order": "none"}, "notes_on_the_results": {"notes": ["In this method it is a semimetal, whose few free carriers depend on how the Fermi level is smeared. Their plasma energy comes out about 0.8 eV, which is too rough to count as a value, and the plasmon gets none either.", "Up to 8 eV, the mean ε₂ of the transitions between bands has local peaks of 5.8 at 0.8 eV and 15 at 3.2 eV. It is already over 1 at 0.3 eV, the lowest energy that is looked at, so no onset is given.", "At 633 nm, depending on the polarisation, it reflects 31% along a, 37% along b and 32% along c, a contrast of 7 points by the unrounded values.", "The absorption of a small sphere of it in water has no strong, clear peak between 0.5 and 5 eV, but rises to 60 μm² per μm³ by 5 eV. The sphere's plasmon needs ε₁ near −3.5 and a small ε₂.", "From 3.67 eV to 5.85 eV, ε₁ is negative for one polarisation and positive for another. But to count as hyperbolic it has to be larger in size than ε₂ in both, and no such range is 0.05 eV wide. Within that stretch it comes nearest at 4.96 eV, where ε is 1.4 + 6.7i along a, −3.8 + 6.8i along b and 1.8 + 5.5i along c.", "The remaining notes are on the crystal's structure and ground state.", "The ground state's bands, in r²SCAN+rVV10, touch or overlap only slightly, and that functional can close a real gap.", "Spin–orbit coupling takes the ground state's density of states at the Fermi level from 0.13 to 0.08 per eV per atom."]}, "run_times": {"this_property": ["r²SCAN+rVV10 single point with independent-particle optics (8 atoms, 216 k-points, 108-point k-mesh for the optics, 150 bands, k·p interpolation between the k-points): 3.3 min on 4 vCPUs (Intel Xeon)."]}}